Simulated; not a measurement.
{"formula": "Ca2MgO3", "space_group": "P-3m1", "property": "point defect", "of": {"defect": "Eu on Ca's site"}, "method": {"name": "HSE06 supercell at one k-point, with the atoms held where r²SCAN left them after a search in PBEsol, and corrected for its size", "program": "VASP 6.6.1, with our DFT code for the band gap and the permittivities, and pydefect 0.10.1 for the correction", "known_error": "Levels of a 4f shell weren't checked against measurement, but in r²SCAN Eu's lay 1.1 and 2.9 eV nearer the valence band, in two crystals, than an empirical model of spectra puts them."}, "notes": ["Charges from +3 to −1 were calculated, in a supercell of 54 atoms whose images lie 9.8 Å apart. There, at one mean-value k-point, away from Γ, VASP relaxed 16 defect structures with PBEsol, and then, with r²SCAN, the best at each charge that the defect held. A relaxation stops, often at its first step in the second functional, once it is predicted to gain under 4 meV more in the first or 8 meV in the second, and that gain is counted. One that runs out of steps may have up to 50 meV left. The size correction (after Kumagai and Oba) uses a static permittivity of 13.2 to 13.9 by axis.", "VASP then ran HSE06 on four of the defect's structures and on the perfect cell, with the atoms held. Those are the states that were stable in r²SCAN or might become so, with any other spin that lay lowest in PBEsol but that neither of the two could hold, and the hybrid hasn't tested any other charge. The valence-band top is the perfect cell's highest level, moved by r²SCAN's step from its k-point to the true top, and the gap of 5.7 eV is HSE06's by our DFT code.", "Where Eu has a partly filled d or f shell, its levels are less sure, since its structures and spins come from semilocal functionals, and a hybrid too can misplace such a shell. Spin–orbit coupling is left out, though it is strong in the f shell of Eu.", "Each charge's spin was set by Hund's rule. Only the nearest neighbours are listed, so longer bonds may be left out.", "The remaining notes are on the crystal's structure and ground state.", "The gap in r²SCAN is typically 20 to 30% too narrow, by our tests."], "caution": "Some of these results are doubtful; see the notes after them.", "values": {"host_band_gap_eV": 5.73, "stable_charges": null, "transition_levels": [{"charges": "+1/0", "above_valence_band_eV": 3.55, "below_conduction_band_eV": 2.18}, {"charges": "0/-1", "above_valence_band_eV": null, "below_conduction_band_eV": null}]}, "structure": {"cell": {"a": 3.257, "c": 7.999}, "sites": [["Ca", "2d", "1/3", "2/3", 0.323], ["Mg", "1a", 0, 0, 0], ["O", "1b", 0, 0, 0.5], ["O", "2d", "1/3", "2/3", 0.8536]], "relaxed_in": "r²SCAN", "starting_structure": "a calculated one from the Open Quantum Materials Database"}, "ground_state": {"method": "r²SCAN", "program": "our DFT code", "energy_above_hull_meV_per_atom": 80, "magnetic_order": "none"}, "notes_on_the_results": {"notes": ["A carrier is widely spread in the hybrid. In so small a cell its exchange with itself and the size correction then make its level too deep, so that isn't settled.", "As the Fermi level rises through the gap, the defect's charge seems to go from +1 to 0, then −1. (+1/0) lies 3.55 eV above the valence-band top and 2.18 eV below the conduction-band bottom. (0/−1) isn't settled, and came out 5.68 eV above the valence-band top and 0.05 eV below the conduction-band bottom.", "Counting from the valence-band top, the study from r²SCAN's energies, in the same gap, has (+2/+1) at 0.51 eV; (+1/0) at 3.27 eV.", "At a charge of +1, with six unpaired electrons and 99% of the atoms' spin on one Eu, it has 6 O at 2.32 Å, where Ca had 6 O at 2.35 Å. At a charge of 0, with seven unpaired electrons and 98% of the atoms' spin on one Eu, it has 6 O at 2.38 to 2.43 Å, where Ca had 6 O at 2.35 Å. At a charge of −1, with eight unpaired electrons and 92% of the atoms' spin on one Eu, it has 6 O at 2.42 to 2.46 Å, where Ca had 6 O at 2.35 Å.", "At a charge of −1 a carrier has a wide orbital, which in so small a cell gains up to 0.20 eV too much by exchange with itself, so it may be bound that much less.", "HSE06 often makes so wide a gap too narrow, by a few tenths of an eV or, in the widest, by over 2 eV, so levels may lie further from one edge or both than is given, and one just inside the true gap may be missed."]}, "run_times": {"this_property": ["Our DFT code, r²SCAN single point (6 atoms, 144 k-points): 2 s on 4 vCPUs (Intel Xeon 6975P-C).", "Our DFT code, HSE06 single point with band energies (6 atoms, 72 k-points, bands at 1 k-point): 7 s on 16 vCPUs (AMD EPYC).", "Our DFT code, r²SCAN single point with band energies (6 atoms, 243 k-points, bands at 4 k-points): 4 s on 4 vCPUs (Intel Xeon 6975P-C).", "Our DFT code, r²SCAN DFPT Γ-point phonons, permittivity and Born charges with their ground state (6 atoms, 144 k-points, further k-points of its own for the field's response): 19 s on 4 vCPUs (AMD EPYC).", "pydefect, finite-size charge corrections, 21 runs: 2 to 3 s each on 4 vCPUs, summing to 47 s.", "Its runs, timed or not, include those on the perfect crystal, and the semilocal search for the defect's structures."]}}